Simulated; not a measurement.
{"formula": "C15H10O2", "space_group": "P-1", "property": "orbital make-up of the electronic states", "method": {"name": "r²SCAN+rVV10, with Löwdin's projections of the states", "program": "our DFT code", "known_error": "In our tests on 61 crystals, our DFT code and VASP agreed within 0.05 eV on a centre and 1 point on a share nine times in ten, but another choice of orbitals often changes a share by 10 to 60% of itself, and typically moves a centre by 0.1 eV, or by 0.3 for an early metal's d and 0.7 for a metal's p."}, "notes": ["Our DFT code projects the states on free atoms' orbitals, made orthogonal by Löwdin's method, and our own script averages over energy, so counts and shares are approximate.", "A shell's centre is the mean energy of the middle 80% of its filled states, over all its element's atoms, and its marks are the means around their 10% and 90% points. Its count includes its share of the bonds, so a formally empty shell has one too.", "What a shell has below the lowest energy that is counted, as in the 2s bands of N, O and F, is left out, so its count can be short.", "Energies are from the valence-band top, and states are counted down to −12 eV. A shell may have gaps between its marks, so its centre is a mean and needn't be a level. Weight in a distant band can pull a mark far out, and the centre too.", "The shares of the highest filled and the lowest empty state are means over any states that are degenerate with them. Those within 0.3 eV can differ, since a flatter band nearby can outweigh that state.", "The rest of the states lies in shells that aren't named, such as most elements' outer s, or in no orbital, as between the atoms.", "The remaining notes are on the crystal's structure and ground state.", "In a crystal of molecules, the gap in r²SCAN+rVV10 was typically 35 to 45% narrower than by G₀W₀ in our tests."], "structure": {"cell": {"a": 6.055, "b": 8.597, "c": 9.972, "alpha": 97.09, "beta": 92.94, "gamma": 101.29}, "sites": [["C", "2i", 0.0076, 0.451, 0.1934], ["C", "2i", 0.0459, 0.4221, 0.7059], ["C", "2i", 0.0799, 0.2161, 0.9912], ["C", "2i", 0.1292, 0.7976, 0.9543], ["C", "2i", 0.131, 0.6651, 0.3958], ["C", "2i", 0.1662, 0.6798, 0.855], ["C", "2i", 0.2185, 0.4627, 0.1401], ["C", "2i", 0.2528, 0.3462, 0.0383], ["C", "2i", 0.2631, 0.8589, 0.5611], ["C", "2i", 0.2894, 0.9973, 0.6522], ["C", "2i", 0.3357, 0.6376, 0.4403], ["C", "2i", 0.3467, 0.058, 0.2736], ["C", "2i", 0.3747, 0.1949, 0.3669], ["C", "2i", 0.4252, 0.762, 0.5483], ["C", "2i", 0.4886, 0.0367, 0.7355], ["H", "2i", 0.1091, 0.1256, 0.912], ["H", "2i", 0.1662, 0.0732, 0.6547], ["H", "2i", 0.1929, 0.0223, 0.2075], ["H", "2i", 0.2639, 0.9001, 0.9892], ["H", "2i", 0.244, 0.2644, 0.3758], ["H", "2i", 0.329, 0.6878, 0.813], ["H", "2i", 0.3547, 0.5634, 0.1762], ["H", "2i", 0.4149, 0.3577, -0.0048], ["H", "2i", 0.4149, 0.5425, 0.3991], ["H", "2i", 0.481, 0.8549, 0.1921], ["O", "2i", 0.0832, 0.7991, 0.4697], ["O", "2i", 0.2359, 0.3913, 0.7073]], "relaxed_in": "r²SCAN+rVV10", "starting_structure": "a measured one from the Crystallography Open Database"}, "values": {"filled_shells": {"C 2p": {"electrons_per_atom": 2.8, "centre_eV": -4.59, "lower_mark_eV": -9.4, "upper_mark_eV": -0.7}, "H 1s": {"electrons_per_atom": 0.7, "centre_eV": -5.66, "lower_mark_eV": -9.7, "upper_mark_eV": -2.9}, "O 2p": {"electrons_per_atom": 4.4, "centre_eV": -4.03, "lower_mark_eV": -8.1, "upper_mark_eV": -0.4}}, "shares_within_0.3_eV_of_the_valence_band_top_percent": {"C 2p": 85, "O 2p": 14, "the rest": 1}, "shares_within_0.3_eV_of_the_conduction_band_bottom_percent": {"C 2p": 76, "O 2p": 21, "the rest": 3}, "shares_of_the_highest_filled_state_percent": {"C 2p": 88, "O 2p": 11, "the rest": 1}, "shares_of_the_lowest_empty_state_percent": {"C 2p": 75, "O 2p": 21, "the rest": 4}}, "ground_state": {"method": "r²SCAN+rVV10", "program": "our DFT code", "energy_above_hull_meV_per_atom": 223, "magnetic_order": "none"}, "run_times": {"this_property": ["Our DFT code, r²SCAN+rVV10 single point with density of states (54 atoms, 45 k-points, 420-point k-mesh for the density of states): 3.4 min on 16 vCPUs (Intel Xeon)."]}}